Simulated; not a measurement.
{"formula": "Ti6Pd5Sn", "space_group": "Immm", "property": "altermagnetism and spin splitting", "method": {"name": "r²SCAN", "program": "dft", "known_error": "Its classing of a given order agreed with a second analysis for all 137 antiferromagnets in our tests, so it is as sure as the calculated order and structure."}, "notes": ["In the calculated order, spins are parallel out to 2.86 Å, and opposed in all of the Ti1–Ti1 pairs at 3.71 Å and in all of the Ti2–Ti2 pairs at 3.83 Å. An element's sites are numbered as they come in the structure. The real crystal's pattern can be another.", "The values leave out spin–orbit coupling.", "The remaining notes are on the crystal's structure and ground state.", "r²SCAN can give a metal moments that are too large, or that the real one lacks, and can choose the wrong order."], "values": {"is_altermagnet": false, "largest_spin_moment_within_a_sphere_μB": 0.71, "best_other_order_less_best_altermagnet_meV_per_magnetic_atom": -19}, "structure": {"cell": {"a": 4.012, "b": 7.98, "c": 12.032}, "sites": [["Ti", "4g", 0, 0.2322, 0], ["Ti", "8l", 0, 0.2598, 0.3303], ["Pd", "2b", 0, 0.5, 0.5], ["Pd", "4i", 0, 0, 0.1699], ["Pd", "4j", 0.5, 0, 0.3345], ["Sn", "2c", 0.5, 0.5, 0]], "relaxed_in": "r²SCAN", "starting_structure": "a calculated one from the Alexandria database"}, "ground_state": {"method": "r²SCAN", "program": "dft", "energy_above_hull_meV_per_atom": 36, "magnetic_order": "antiferromagnetic"}, "notes_on_the_results": {"notes": ["It isn't an altermagnet, since a translation takes one spin's atoms to the other's, which makes the two spins' bands the same at every k-point. Of the orders that were searched, the best altermagnet lies 19 meV per Ti higher. That compares the best order of each sort on the structure and k-points of the search's rougher runs, and so leaves out what each gains by relaxing."]}}